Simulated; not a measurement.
{"formula": "LaSi", "space_group": "Pnma", "property": "relaxed structure and ground state", "method": {"name": "SCAN", "program": "VASP 6.6.1", "in_general": "The crystal is relaxed with density functional theory in VASP, a plane-wave PAW code, using SCAN, a meta-GGA functional, with spin. DFT starts from a learned potential's guess (PET-MAD or PET-OMat) where that lies near the starting structure, and from the starting structure too where the guess goes far. A few collinear magnetic orders are tried wherever a moment survives, and the relaxation keeps the starting symmetry unless such an order lowers it. All this is at 0 K, for perfectly ordered crystals, without zero-point energy, spin–orbit coupling, a Hubbard U or long-range dispersion forces. VASP gives the energies, forces and stresses, and our own optimiser moves the atoms and the cell, with the stress corrected for the finite cutoff."}, "values": {"volume_Å3_per_atom": 25.65, "density_g_per_cm3": 5.41, "formation_energy_eV_per_atom": -0.772, "band_gap_eV": 0.0, "magnetic_order": "ferromagnetic", "net_spin_moment_μB_per_formula_unit": 0.34, "largest_atomic_spin_moment_μB": 0.12}, "structure": {"cell": {"a": 8.463, "b": 3.999, "c": 6.063}, "sites": [["La", "4c", 0.1795, 0.25, 0.1131], ["Si", "4c", 0.0328, 0.25, 0.6155]], "relaxed_in": "SCAN", "starting_structure": "a measured one from the Crystallography Open Database", "before_relaxation": {"space_group": "Pnma", "cell": {"a": 8.38, "b": 3.99, "c": 6.02}, "sites": [["La", "4c", 0.1801, 0.25, 0.1136], ["Si", "4c", 0.0303, 0.25, 0.6087]]}}, "measured": ["Measured at an unlisted temperature: a = 8.380 Å, b = 3.990 Å and c = 6.020 Å (Raman and Steinfink, Acta Crystallographica 22, 688, 1967; COD 2310388). The relaxed volume is 1.9% larger. In the measured cell, the relaxed fractional coordinates put every atom within 0.05 Å of its measured place."], "notes_on_the_results": {"notes": ["Relaxed LaSi: space group Pnma, 8 atoms in the primitive cell, 25.65 Å³ per atom, 5.41 g/cm³", "Neighbours: La has 7 Si at 3.15 to 3.30 Å and 8 La (4 at 3.82, 2 at 3.89 and 2 at 4.00 Å). Si has 2 Si at 2.50 Å (106° apart) and 7 La at 3.15 to 3.30 Å.", "Formation energy: −0.772 eV per atom, from double hcp La (space group P6_3/mmc) and Si (space group Fd-3m).", "Magnetism: undecided, since no order with opposed spins was tried. The results here are for parallel spins, which make it ferromagnetic, with a net moment of 0.34 μB per formula unit (μ₀M = 0.078 T). The moments within atomic spheres, whose radii are about 0.4 of each atom's shortest bond and so grow with it, are La 0.12 μB. DFT often gives a metal weak moments that the real one lacks, so these may not be real.", "This is the lowest state found from two collinear starts. On the structure relaxed from parallel spins, rougher runs with fewer k-points give the states these energies in meV per La: parallel, −0.9; no moments, 0. With each relaxed and with the full k-points, the best other state lies 2.5 meV per La higher.", "Band gap (SCAN): none, so it is a metal. The density of states at the Fermi level, averaged over about 0.1 eV, is 0.78 per eV per atom. Its spin polarisation is 22%, in favour of the minority spin."]}, "run_times": {"this_calculation": ["VASP, SCAN single point, 4 runs (8 atoms): from 74 s (120 k-points, light settings) to 3.8 min (45 k-points, spin-polarised, light settings) on 4 vCPUs (AMD EPYC), summing to 12 min.", "VASP, SCAN single point (8 atoms, 240 k-points, spin-polarised): 4.7 min on 16 vCPUs (AMD EPYC).", "The learned potential PET-OMat, finite-difference Hessian to precondition DFT's relaxation, 3 runs (8 atoms): 9 to 11 s each on 4 vCPUs (AMD EPYC), summing to 31 s.", "VASP, SCAN relaxation, 3 runs (8 atoms): from 2.8 min (96 k-points, 4 steps) to 14 min (96 k-points, spin-polarised, 3 steps) on 16 vCPUs, summing to 21 min.", "VASP, SCAN single point with band energies (8 atoms, 240 k-points, bands at 138 k-points, spin-polarised): 12 min on 16 vCPUs (AMD EPYC).", "Together these used 11 vCPU-hours."]}}